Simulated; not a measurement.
{"formula": "ZrSe5", "space_group": "Cmcm", "property": "surface energy and work function", "of": {"face": "(0 1 0)", "termination": "2 Se, with ZrSe at 1.63 Å beneath it as cut"}, "method": {"name": "r²SCAN+rVV10 on a slab", "program": "dft", "known_error": "In our r²SCAN tests, work functions were 0.2 eV too low on average and up to 0.7 (37 faces of 16 crystals), and five elements' mean surface energies within 21% of measurement; compounds' are untested."}, "notes": ["The surface stress is rough: in our test on one face of a metal, it went from 0.8 to 1.9 N/m with the mesh and the thickness.", "Layers, chains or molecules can stay where the learned potential left them, with forces under the limit, so the outer atoms' moves are unsure.", "The cut breaks no bond between nearest neighbours.", "The slab is bare and stoichiometric. A learned potential (PET-OMat) chose its cut and starting positions, from which r²SCAN+rVV10 relaxed it. A reconstruction may have been missed, and no other thickness was tried."], "caution": "Some of these results are doubtful; see the notes after them.", "values": {"surface_energy_J_per_m2": 0.14, "cleavage_energy_meV_per_A2": 17.7, "work_function_eV": null, "tensile_surface_stress_averaged_over_directions_N_per_m": -0.1, "outer_atoms_move_out_from_slab_middle_A": {"Se": 0.01}}, "structure": {"cell": {"a": 3.705, "b": 13.807, "c": 12.355}, "sites": [["Zr", "4c", 0, 0.1762, 0.25], ["Se", "4c", 0, 0.8222, 0.25], ["Se", "8f", 0, 0.2825, 0.0601], ["Se", "8f", 0, 0.441, 0.6541]], "relaxed_in": "r²SCAN+rVV10", "starting_structure": "a calculated one, made by putting other elements into a structure from the Materials Project or the Crystallography Open Database and relaxing it with the learned potential PET-OMat", "slab": {"atoms": 24, "thickness_A": 13.8, "surface_cell": {"a": 3.7, "b": 12.35, "gamma": 90.0}}}, "ground_state": {"method": "r²SCAN+rVV10", "program": "dft", "energy_above_hull_meV_per_atom": 37, "magnetic_order": "none"}, "notes_on_the_results": {"notes": ["The crystal has next to no gap, but the slab has one of 0.38 eV, and its Fermi level is taken at the middle of that. So its levels are unreliable, and aren't given as values.", "The remaining notes are on the crystal's structure and ground state.", "The ground state's bands, in r²SCAN+rVV10, touch or overlap only slightly, and that functional can close a real gap."]}, "run_times": {"this_property": ["The learned potential PET-OMat, first guess at the structure, which DFT may not use (12 atoms): 8 s on 4 vCPUs (AMD EPYC).", "The learned potential PET-OMat, screening and relaxations of candidate slabs, 3 runs (at most 128 atoms): from 59 s (1 face) to 4.8 min (13 faces) on 16 vCPUs, summing to 9.1 min.", "r²SCAN+rVV10 relaxation in a fixed cell, 6 runs (cell with vacuum): from 24 s (24 atoms, 30 k-points, 5 steps) to 4.1 min (48 atoms, 20 k-points, 10 steps) on 16 vCPUs (AMD EPYC), summing to 14 min.", "r²SCAN+rVV10 single point, 10 runs: from 28 s (12 atoms, 750 k-points) to 3.9 min (48 atoms, 45 k-points, cell with vacuum) on 16 vCPUs (AMD EPYC), summing to 15 min.", "r²SCAN+rVV10 single point with band energies, 5 runs (cell with vacuum): from 39 s (24 atoms, 75 k-points, bands at 21 k-points) to 3.9 min (48 atoms, 45 k-points, bands at 14 k-points) on 16 vCPUs, summing to 11 min.", "Together these used 13 vCPU-hours.", "These runs were for 6 cuts of its faces together."]}}